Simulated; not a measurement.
{"formula": "Zn2SnO4", "space_group": "Imma", "property": "point defect", "of": {"defect": "Sb on Sn's site"}, "method": {"name": "HSE06 supercell at one k-point, with the atoms held where r²SCAN left them after a search in PBEsol, and corrected for its size", "program": "VASP 6.6.1, with our DFT code for the band gap and the permittivities, and pydefect 0.10.1 for the correction", "known_error": "Twenty donors' levels were 0.13 eV from measured ones on average, but the eight deeper than 0.1 eV were 0.3 off and the worst 1.2."}, "notes": ["Charges from +1 to −1 were calculated, in a supercell of 84 atoms whose images lie 10.5 Å apart. There, at one mean-value k-point, away from Γ, VASP relaxed nine defect structures with PBEsol, and then, with r²SCAN, the best at each charge that the defect held. A relaxation stops, often at its first step in the second functional, once it is predicted to gain under 4 meV more in the first or 8 meV in the second, and that gain is counted. One that runs out of steps may have up to 50 meV left. The size correction (after Kumagai and Oba) uses a static permittivity of 10.7 to 11.2 by axis.", "Only the nearest neighbours are listed, so longer bonds may be left out.", "The remaining notes are on the crystal's structure and ground state.", "The gap of an oxide of Zn, Cd, In or tetravalent Sn in r²SCAN is often half the real one."], "caution": "Some of these results are doubtful; see the notes after them.", "values": {"host_band_gap_eV": 2.82, "stable_charges": [1, 0], "transition_levels": [{"charges": "+1/0", "above_valence_band_eV": 2.79, "below_conduction_band_eV": 0.03, "kind": "shallow donor"}]}, "structure": {"cell": {"a": 5.996, "b": 6.236, "c": 8.672}, "sites": [["Zn", "4c", 0.25, 0.25, 0.25], ["Zn", "4e", 0, 0.25, 0.641], ["Sn", "4a", 0, 0, 0], ["O", "8h", 0, 0.0168, 0.2348], ["O", "8i", 0.2332, 0.25, 0.0008]], "relaxed_in": "r²SCAN", "starting_structure": "a calculated one from the Materials Project"}, "ground_state": {"method": "r²SCAN", "program": "our DFT code", "energy_above_hull_meV_per_atom": 19, "magnetic_order": "none"}, "notes_on_the_results": {"notes": ["VASP then ran HSE06 on two of the defect's structures and on the perfect cell, with the atoms held. Those are the states that were stable in r²SCAN or might become so, and the hybrid hasn't tested any other charge. The valence-band top is the perfect cell's highest level, moved by r²SCAN's step from its k-point to the true top, and the gap of 2.8 eV is HSE06's by our DFT code. These values leave out spin–orbit coupling, which hardly changes the ground state's gap.", "As the Fermi level rises through the gap, the defect's charge goes from +1 to 0. (+1/0) is shallow: no deeper state of its electron was found, and a hydrogen-like model with a calculated band mass of 0.25 free-electron masses binds it by roughly 0.029 eV. No negative state was found to be stable in the gap.", "Counting from the valence-band top, the study from r²SCAN's energies, in the same gap, has (+1/0) shallow, about 0.029 eV from the conduction-band bottom by a hydrogen-like model.", "At a charge of +1, it has 6 O at 1.97 to 2.02 Å, where Sn had 6 O at 2.04 to 2.09 Å.", "At a charge of −1 the extra electrons spread widely from each of the search's usual starting structures that settled in PBEsol, whose conduction band lies too low. So four distorted starting structures were relaxed again at a k-point where that band lies 0.92 eV higher. The lowest structure that kept those electrons localised was relaxed in r²SCAN at the usual k-point, and kept them there too.", "A shallow level's depth isn't the hybrid's own, since the model takes its mass and permittivity from the study in r²SCAN. HSE06 often makes so wide a gap too narrow, by a few tenths of an eV or, in the widest, by over 2 eV, so levels may lie further from one edge or both than is given, and one just inside the true gap may be missed.", "The remaining notes are on the crystal's structure and ground state.", "Learned potentials relaxed some other structures of this formula and put them higher, and DFT didn't calculate them, so one may still be lower."]}, "run_times": {"this_property": ["Our DFT code, r²SCAN single point (14 atoms, 4×4×4 k-mesh): 7 s on 4 vCPUs (AMD EPYC).", "Our DFT code, HSE06 single point (14 atoms, 4×4×4 k-mesh): 36 s on 16 vCPUs (AMD EPYC).", "Our DFT code, r²SCAN single point with band energies (14 atoms, 5×5×5 k-mesh, bands at 4 k-points): 9 s on 4 vCPUs (AMD EPYC).", "Our DFT code, r²SCAN DFPT Γ-point phonons, permittivity and Born charges with their ground state (14 atoms, 5×5×5 k-mesh, further k-points of its own for the field's response): 59 s on 16 vCPUs (AMD EPYC).", "pydefect, finite-size charge corrections, 14 runs: 2 to 3 s each on 4 vCPUs (AMD EPYC), summing to 35 s.", "Its runs, timed or not, include those on the perfect crystal, and the semilocal search for the defect's structures."]}}